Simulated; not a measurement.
{"property": "XPS core-level shifts at a defect", "host": "zinc-blende CdTe", "formula": "CdTe", "space_group": "F-43m", "defect": "Te on a site of Cd", "symbol": "Te_Cd(+2)", "charge": 2, "series": ["Core-level shifts of the host's atoms around native defects in zinc-blende CdTe"], "method": "Every value is calculated by DFT, and not measured, in the plane-wave PAW program VASP 6.6.1. The cell has 216 sites, on a lattice from r²SCAN in our DFT code, with one mean-value k-point, a cutoff of 320 eV and the PAW files Cd and Te_GW. The start is the lowest state of this charge in an earlier search of many sites, shapes and spins, in r²SCAN and HSE06. Its relaxation is in the meta-GGA r²SCAN, as a closed shell. That state's bonds, charges and core levels are used to choose at most three atoms, within 5.5 Å of the defect. On that structure, r²SCAN, the screened hybrid HSE06 and the GGA PBEsol give each one's binding energy as the difference of two total energies (ΔSCF), without and with a whole core hole. Its electron leaves the cell, the valence electrons relax, and the atoms and the other core electrons are held. The hole has no spin, and there is no spin–orbit coupling. Such an energy holds a constant of the PAW file, so only its shift is given, from a reference in the same supercell. Our own code aligns each cell with the perfect one by its far atoms' core levels, and takes out the potential of a charged defect's images, as Kumagai and Oba's point charges (Phys. Rev. B 89, 195205) in the crystal's calculated static permittivity. Bader charges are from critic2, with the smooth valence density summed in the whole density's basins, so they can differ from all-electron ones. The warm-ups start from neutral atoms' density, which in a charged cell draws a harmless warning from VASP's mixer (BRMIX).", "definitions": "A positive shift is to a higher binding energy. It's that between two peaks of one sample, with one Fermi level, in the limit of few defects. A defect that moves the Fermi level also moves all the peaks together, which isn't counted. A charged defect's own potential is counted, with no screening by free carriers or by a nearby defect of the other sign. The initial-state part is from the Kohn–Sham core level in the ground state, and the screening part is the rest, which is negative where the electrons screen the hole better than at the reference. The final state is the one that an SCF with a closed shell reached, and there are no satellites, widths or intensities. Few atoms lie beside a dilute defect, so a shift doesn't show that its peak could be seen. A small v is a vacancy.", "lab_check": "This method missed its lab check, whose mark was a mean miss of 25%. On 36 shifts of a host's atom with one or two known bonds changed, r²SCAN's mean miss was 0.63 eV, or 56% of the measured shifts' mean size (59% in HSE06 and 52% in PBEsol). Of the 34 that were measured at 0.3 eV or more, it gave 33 the right sign and 1 almost no shift, but it gave the smaller shift of Si–H in silicon the wrong sign. All are lines of O, C, Si, Ge or As, so no metal's line was checked, and none was measured at a lone defect in a bulk crystal. They are of the same bond at a surface, at an interface or in a film, where its strain, screening and charge differ. Our shift was too large in 13 of the 14 where our defect was charged (mostly O–H), and too small in 15 of the 22 where it was neutral. On 6 shifts between two forms of a guest, mostly in heavily doped or implanted samples, r²SCAN's mean miss was 2.55 eV (89%), with every sign right. Most of that miss is from two shifts in SiO₂ between forms of opposite charge, which it made about 2.5 times too large.", "known_error": "In our tests in r²SCAN, a cell about twice as large moved 35 shifts at 16 charged defects by a mean 0.02 eV (1.5% of their mean size) and at most 0.08, and 12 shifts at 6 neutral ones by a mean 0.04 eV (6%) and at most 0.15, at a deep defect in silicon. A cutoff of 600 eV with harder PAW files for the light elements moved 20 shifts by a mean 0.01 eV (0.7%). Like atoms' core levels in the perfect cells differ by up to 0.04 eV, and mostly by under 0.01, so a shift of under 0.1 eV means little. Searching 47 defects again, with three times the random moves, found a state that was over 0.1 eV lower at 5 of their 154 stable charges (3%), all in oxides.", "lines": [{"line": "Te 3d", "atom": "Te1", "which": "part of the defect itself, on no site of Te's own or sharing one", "neighbours_in_r²SCAN": "4 Te at 2.95 to 2.98 Å", "Bader_charge_in_r²SCAN_e": 0.39, "against": "the line of Te in the perfect crystal", "no_value": {"r²SCAN": "With the core hole, the far atoms feel about half of the usual charge or less, by a rough test of ours. So unless a filled defect level is only polarised, the valence band may have given the defect much of an electron, leaving a hole spread over the cell, whose energy this cell can't give."}}, {"line": "Cd 3d", "atom": "Cd10", "which": "of the Cd at and around the defect, the one with the largest initial-state shift, which is on or near a site of its own, 4.7 Å from the nearest part of the defect", "neighbours_in_r²SCAN": "4 Te at 2.81 to 2.94 Å", "Bader_charge_in_r²SCAN_e": 0.59, "against": "the line of Cd in the perfect crystal", "shift_eV": {"r²SCAN": 0.54, "HSE06": 0.57, "PBEsol": 0.51}, "agreement_between_methods": "The three methods agree on the sign. They span 0.06 eV, or 11% of their mean size.", "parts_in_r²SCAN_eV": {"initial_state": 0.58, "screening": -0.04}, "alignment_and_images_included_in_r²SCAN_eV": 0.39, "reference_sites_in_r²SCAN": [{"neighbours": "4 Te at 2.84 Å", "Bader_charge_e": 0.6}]}], "structure_in_r²SCAN": {"shape": "One Te lies on a 4-fold site of Cd, with 4 Te at 2.95 to 2.98 Å.", "largest_force_eV_per_Å": 0.01, "triplet_above_the_closed_shell_at_this_structure_and_k_point_eV": 0.98, "nearest_and_most_shifted_atoms": {"columns": "atom, x, y and z (Å from the defect's middle), Bader charge (e), and initial-state shift (eV; Cd 3d and Te 3d) from its own site in the perfect crystal, or for one of the defect's own atoms from its reference", "rows": ["Te1 0.000 0.000 0.000 +0.39 +3.12", "Te2 -1.703 1.704 -1.705 -0.40 +1.24", "Te3 1.713 -1.711 -1.730 -0.41 +1.18", "Te4 1.715 1.730 1.714 -0.41 +1.18", "Te5 -1.732 -1.715 1.714 -0.41 +1.18", "Cd6 3.346 -3.345 0.075 +0.59 +0.57", "Cd7 0.072 -3.345 3.346 +0.59 +0.56", "Cd8 3.347 -0.073 3.348 +0.59 +0.56", "Cd9 -3.354 3.353 0.090 +0.59 +0.58", "Cd10 -3.356 -0.091 -3.354 +0.59 +0.58", "Cd11 0.092 3.356 -3.355 +0.59 +0.58", "Cd12 -0.084 3.358 3.356 +0.59 +0.56", "Cd13 -0.087 -3.357 -3.357 +0.59 +0.57", "Cd14 -3.359 0.083 3.356 +0.59 +0.56", "Cd15 3.356 3.359 -0.083 +0.59 +0.56", "Cd16 3.359 0.087 -3.358 +0.59 +0.57"]}, "primitive_cell_Å": ["3.2787 -3.2787 0.0000", "-3.2787 0.0000 -3.2787", "3.2787 3.2787 0.0000"], "supercell_matrix": [[-3, -6, -3], [-3, 0, 3], [-3, 0, -3]], "nearest_image_Å": 19.7}, "run_times": ["r²SCAN relaxation in VASP, with core levels and a triplet's single point (216 atoms): 2,935 s on 16 vCPUs (Intel Xeon).", "r²SCAN relaxation of the perfect cell in VASP, with core levels (216 atoms): 1,719 s on 16 vCPUs (AMD EPYC).", "r²SCAN single point in VASP, and its Bader charges in critic2, 2 runs (216 atoms): 1,187 to 2,111 s each on 16 vCPUs (AMD EPYC, Intel Xeon).", "r²SCAN single points without a core hole and with each, in VASP, from a semilocal warm-up, 3 runs (216 atoms): 1,744 to 4,621 s each on 16 vCPUs (AMD EPYC, Intel Xeon).", "HSE06 single point without a core hole, in VASP, from a semilocal warm-up, 2 runs (216 atoms): 5,432 to 9,156 s each on 16 vCPUs (AMD EPYC, Intel Xeon).", "HSE06 single point with a core hole, in VASP, from a semilocal warm-up, 2 runs (216 atoms): 7,701 to 8,454 s each on 16 vCPUs (AMD EPYC, Intel Xeon).", "PBEsol single points without a core hole and with each, in VASP, from a semilocal warm-up, 2 runs (216 atoms): 1,318 to 2,334 s each on 16 vCPUs (AMD EPYC).", "PBEsol single point without a core hole, in VASP, from a semilocal warm-up (216 atoms): 646 s on 16 vCPUs (Intel Xeon)."]}